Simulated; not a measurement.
{"material": "amorphous SiO₂/largely crystalline HfO₂ with an oxide layer of 75% Al and 25% Ag", "family": "dipole layers between amorphous silica and largely crystalline hafnia", "design": {"dopant": "Al", "codopant": "Ag", "share": 25}, "added_cations_1e14_per_cm2": {"Ag": 1.81, "Al": 5.44}, "method": "Learned potentials made this structure. NEP89 quenched the two films, and PET-MAD relaxed them, and then, with every mass set to 25 u, melted the middle of the stack at 5000 K, held it at 3200 K for 4.5 ps, cooled it to 1400 K in 9 ps and then to 100 K, and relaxed it. r²SCAN at 500 eV (PAW, Γ point, dipole correction) then relaxed it for up to 12 steps, towards 0.12 eV/Å. Atoms tagged 0 stayed where the potentials put them, and those tagged 2 moved as one body. The undoped stacks' and crystalline oxides' values were calculated beforehand in the DFT code, with the same PAW files. A threshold shift is the vacuum step of a blank, which is the same stack with a layer of HfO₂, less this stack's.", "check_against_measurements": "This method missed its check: for six elements, differences between mean shifts were 0.32 V off, where 0.25 was allowed and predicting no change gives 0.44. That supports a large change's direction, and not its size. The other quantities are unchecked. No measured shift was compared for Ag. Measured with Al alone, in other stacks: +40 mV for each 10¹⁴/cm² (Suarez-Segovia et al., IEEE Electron Device Letters), and +0.12 V for 0.56 nm of its oxide (Zheng et al., IEEE Transactions on Electron Devices, 2022).", "limits": "There is no silicon channel, gate metal or fixed charge, and the layer was put at the interface by hand. The potentials have no explicit long-range electrostatics. PET-MAD's energies favour large dipoles more than r²SCAN's do, so it probably exaggerates differences between layers. The slab's free faces can set its gap. The melt's height is fixed by an assumed volume for each oxide, which the added thickness mostly repeats.", "note": "This is one small glass. Its step scatters from glass to glass by 0.6 to 1.2 V, depending on the layer, so only the mean of many is a prediction. A state's shares are as the DFT code divides it among the atoms, and another division would give other shares.", "zero_of_the_shifts": "The blank only adds HfO₂ to HfO₂, which should shift nothing, yet its vacuum step lies 0.26 ± 0.05 V from that of the stack with no layer, for an unknown cause. So the zero of these shifts is unsure by about that much, and those from the blank were mostly more negative than the measured ones.", "threshold_shift_of_all_cells_V": {"mean": -0.353, "standard_error": 0.078, "cells": 125, "mean_from_the_stack_with_no_layer": -0.095}, "r2SCAN": {"vacuum_step_hafnia_less_silica_eV": -1.399, "slab_gap_eV": 3.566, "highest_filled_state_shares": {"O": 0.45, "Si": 0.01, "Hf": 0.0, "Al": 0.02, "Ag": 0.51}, "lowest_empty_state_shares": {"O": 0.48, "Si": 0.03, "Hf": 0.26, "Al": 0.05, "Ag": 0.18}, "threshold_shift_V": -0.227, "largest_force_left_eV_per_angstrom": 0.094, "dopants": {"Ag": {"effective_coordination_number": 4.44, "oxygen_bond_angstrom": 2.427, "share_of_its_oxygens_on_Si": 0.8, "share_of_its_oxygens_on_Hf": 0.3}, "Al": {"effective_coordination_number": 4.01, "oxygen_bond_angstrom": 1.78, "share_of_its_oxygens_on_Si": 0.52, "share_of_its_oxygens_on_Hf": 0.52}}, "Si_O_Si_bridges": 41, "oxygens_on_one_Si": 14, "O_O_bonds": 0}, "structure_from_the_learned_potentials": {"cell_angstrom": [10.5, 10.5, 29.0], "elements": "O Si O O O O O O O O O O O Si Si Si O O Si Si O O O O Si Si O Si Si O Si O Si O O O O Si O Si Si O O O Si O O O O O Si O O O O O O O Si O Si O Si O O Si Si Si Si O O O O Hf O O O Hf O O O Hf O O Hf O O Hf Hf O O Hf O O O O Hf O O O O Hf Hf O Hf O Hf Hf O Hf O O O Hf O O Hf O O Hf O O O Hf Hf O Hf O O O O Hf Hf O O Hf O O O O O Hf O O O O O O Al Al Al O O Al Ag O Al O O Ag O Al", "tags": "100110001110111100110010000011100110110001111101011010011110000111001100121121222111221122211111122121222221211212221121221121112212211221112221111111111111111111", "positions_angstrom": [[4.388, 9.434, 13.469], [8.002, 7.991, 6.295], [7.133, 3.147, 7.666], [7.944, 6.56, 9.74], [1.035, 6.341, 10.923], [8.863, 3.274, 5.758], [6.727, 7.056, 5.908], [1.797, 2.548, 8.745], [9.372, 8.719, 10.206], [1.777, 6.335, 13.409], [3.11, 7.88, 10.186], [3.029, 1.208, 6.831], [0.348, 9.884, 12.114], [3.437, 10.448, 14.308], [10.144, 2.999, 12.197], [2.24, 6.378, 14.966], [7.755, 9.486, 5.633], [6.931, 1.698, 5.409], [4.711, 5.144, 11.758], [0.404, 0.246, 13.476], [6.109, 5.636, 8.041], [7.339, 0.576, 7.77], [8.526, 2.834, 12.226], [2.779, 5.827, 8.647], [5.842, 5.8, 6.454], [6.678, 1.872, 8.536], [9.803, 2.257, 8.214], [6.895, 0.259, 6.211], [4.376, 8.844, 9.744], [0.4, 1.872, 13.153], [0.49, 6.023, 12.45], [10.271, 7.116, 8.426], [10.006, 3.238, 6.895], [9.641, 10.445, 14.418], [5.063, 3.779, 12.566], [5.298, 10.439, 6.213], [5.867, 5.349, 10.634], [7.635, 1.653, 11.531], [10.113, 4.796, 7.341], [2.876, 5.554, 7.047], [8.895, 7.682, 9.085], [7.045, 2.07, 10.086], [6.432, 1.221, 12.543], [4.731, 9.983, 10.831], [9.178, 9.581, 15.738], [0.128, 2.81, 10.684], [8.03, 8.326, 7.88], [3.288, 5.137, 10.982], [1.516, 6.285, 6.462], [1.832, 10.412, 14.173], [9.931, 10.082, 10.79], [4.183, 9.732, 8.379], [9.102, 8.014, 15.311], [0.881, 2.665, 6.246], [4.234, 6.1, 6.323], [8.644, 0.424, 11.288], [3.65, 7.319, 15.238], [9.589, 6.685, 12.898], [2.524, 6.334, 10.183], [3.01, 3.944, 6.854], [10.464, 6.344, 7.002], [6.355, 4.455, 5.639], [4.367, 0.51, 7.416], [0.231, 4.398, 12.701], [0.329, 0.397, 9.707], [6.349, 6.35, 9.48], [2.219, 2.569, 7.165], [7.271, 3.165, 6.053], [0.411, 1.977, 9.35], [5.608, 7.797, 9.532], [9.401, 7.14, 5.996], [5.075, 1.674, 8.319], [5.383, 0.974, 17.866], [9.269, 10.171, 23.163], [4.844, 6.404, 17.437], [2.731, 9.726, 18.319], [5.769, 8.707, 21.77], [9.202, 6.187, 19.418], [2.269, 0.93, 21.583], [2.27, 3.456, 21.771], [7.52, 0.964, 23.539], [5.564, 2.994, 14.317], [4.582, 6.366, 12.762], [4.204, 2.604, 15.862], [7.518, 7.589, 22.059], [4.018, 6.215, 23.53], [5.037, 4.534, 19.293], [0.8, 3.484, 18.107], [2.27, 10.172, 23.164], [4.02, 9.023, 23.59], [9.267, 0.925, 21.58], [5.786, 6.378, 19.322], [7.523, 7.267, 19.955], [6.71, 7.254, 14.137], [0.39, 10.266, 19.479], [7.575, 2.339, 19.95], [5.748, 2.624, 19.212], [4.02, 0.965, 23.534], [2.27, 8.706, 21.772], [7.692, 10.116, 16.208], [5.77, 6.182, 21.578], [2.207, 6.068, 19.488], [4.019, 2.34, 22.064], [9.269, 3.45, 21.774], [5.77, 4.924, 23.16], [7.516, 3.775, 23.589], [4.018, 7.591, 22.061], [8.15, 3.911, 16.691], [7.518, 9.023, 23.586], [3.883, 8.302, 17.182], [2.61, 4.525, 18.195], [0.521, 3.772, 23.589], [7.927, 10.322, 18.865], [5.77, 10.174, 23.163], [9.271, 8.702, 21.771], [0.517, 6.213, 23.539], [9.207, 1.122, 19.382], [4.01, 7.161, 19.922], [9.273, 6.174, 21.578], [2.217, 0.844, 19.483], [2.264, 6.179, 21.58], [4.02, 3.774, 23.589], [2.245, 7.318, 17.925], [0.725, 8.719, 18.253], [0.519, 7.585, 22.064], [3.752, 10.26, 15.916], [4.34, 4.517, 16.943], [2.304, 1.847, 17.681], [0.52, 9.022, 23.591], [7.519, 6.216, 23.531], [3.919, 2.01, 19.93], [2.269, 4.923, 23.162], [7.518, 2.338, 22.065], [10.265, 4.649, 16.86], [8.551, 5.565, 15.437], [0.52, 2.337, 22.063], [5.769, 3.457, 21.769], [5.343, 4.896, 15.119], [0.401, 4.917, 19.483], [0.66, 2.241, 19.828], [5.772, 0.931, 21.582], [9.27, 4.922, 23.163], [0.517, 0.962, 23.535], [9.75, 7.269, 17.824], [0.602, 7.44, 19.949], [2.716, 4.922, 15.524], [9.36, 2.462, 17.792], [10.325, 9.785, 16.843], [8.377, 6.83, 14.181], [4.982, 0.222, 12.333], [9.941, 6.395, 16.275], [7.364, 2.945, 15.081], [4.044, 1.312, 13.568], [3.853, 1.246, 16.936], [6.366, 9.44, 14.601], [0.987, 6.993, 15.73], [6.67, 10.153, 17.704], [6.168, 3.469, 17.397], [7.842, 5.185, 18.386], [2.129, 3.221, 14.2], [5.651, 8.744, 17.851], [5.162, 6.516, 14.347]]}, "structure_after_r2SCAN": {"cell_angstrom": [10.5, 10.5, 29.0], "elements": "O Si O O O O O O O O O O O Si Si Si O O Si Si O O O O Si Si O Si Si O Si O Si O O O O Si O Si Si O O O Si O O O O O Si O O O O O O O Si O Si O Si O O Si Si Si Si O O O O Hf O O O Hf O O O Hf O O Hf O O Hf Hf O O Hf O O O O Hf O O O O Hf Hf O Hf O Hf Hf O Hf O O O Hf O O Hf O O Hf O O O Hf Hf O Hf O O O O Hf Hf O O Hf O O O O O Hf O O O O O O Al Al Al O O Al Ag O Al O O Ag O Al", "tags": "100110001110111100110010000011100110110001111101011010011110000111001100121121222111221122211111122121222221211212221121221121112212211221112221111111111111111111", "positions_angstrom": [[4.565, 9.544, 13.455], [8.002, 7.991, 6.295], [7.133, 3.147, 7.666], [7.967, 6.552, 9.741], [1.1, 6.36, 10.917], [8.863, 3.274, 5.758], [6.727, 7.056, 5.908], [1.797, 2.548, 8.745], [9.366, 8.742, 10.191], [1.961, 6.318, 13.368], [3.158, 7.907, 10.179], [3.029, 1.208, 6.831], [0.37, 9.85, 12.116], [3.517, 10.511, 14.245], [10.232, 3.032, 12.189], [2.48, 6.463, 14.914], [7.755, 9.486, 5.633], [6.931, 1.698, 5.409], [4.8, 5.195, 11.747], [0.506, 0.272, 13.44], [6.109, 5.636, 8.041], [7.339, 0.576, 7.77], [8.601, 2.879, 12.204], [2.779, 5.827, 8.647], [5.842, 5.8, 6.454], [6.678, 1.872, 8.536], [9.803, 2.257, 8.214], [6.895, 0.259, 6.211], [4.427, 8.869, 9.747], [0.504, 1.867, 13.053], [0.621, 6.045, 12.461], [10.271, 7.116, 8.426], [10.006, 3.238, 6.895], [9.75, 10.559, 14.417], [5.086, 3.831, 12.581], [5.298, 10.439, 6.213], [5.928, 5.306, 10.596], [7.697, 1.698, 11.527], [10.113, 4.796, 7.341], [2.876, 5.554, 7.047], [8.895, 7.682, 9.085], [7.073, 2.071, 10.083], [6.48, 1.329, 12.561], [4.812, 10.023, 10.808], [9.361, 9.695, 15.747], [0.151, 2.894, 10.65], [8.03, 8.326, 7.88], [3.358, 5.202, 11.008], [1.516, 6.285, 6.462], [1.914, 10.355, 14.144], [9.942, 10.086, 10.808], [4.183, 9.732, 8.379], [9.323, 8.131, 15.314], [0.881, 2.665, 6.246], [4.234, 6.1, 6.323], [8.66, 0.431, 11.323], [3.873, 7.437, 15.157], [9.76, 6.763, 12.918], [2.574, 6.365, 10.175], [3.01, 3.944, 6.854], [10.464, 6.344, 7.002], [6.355, 4.455, 5.639], [4.367, 0.51, 7.416], [0.339, 4.422, 12.714], [0.333, 0.43, 9.743], [6.376, 6.35, 9.469], [2.219, 2.569, 7.165], [7.271, 3.165, 6.053], [0.409, 2.0, 9.355], [5.643, 7.799, 9.538], [9.401, 7.14, 5.996], [5.075, 1.674, 8.319], [5.646, 1.092, 17.82], [9.588, 10.353, 23.086], [5.118, 6.545, 17.328], [3.015, 9.881, 18.269], [6.087, 8.889, 21.692], [9.497, 6.326, 19.351], [2.588, 1.112, 21.506], [2.588, 3.637, 21.694], [7.838, 1.146, 23.461], [5.877, 3.134, 14.296], [4.793, 6.455, 12.708], [4.554, 2.696, 15.777], [7.837, 7.771, 21.982], [4.336, 6.397, 23.453], [5.366, 4.718, 19.198], [1.106, 3.648, 18.018], [2.588, 10.354, 23.087], [4.339, 9.205, 23.513], [9.586, 1.106, 21.502], [6.086, 6.582, 19.225], [7.837, 7.432, 19.877], [6.905, 7.438, 14.119], [0.693, 10.446, 19.418], [7.894, 2.528, 19.875], [6.06, 2.797, 19.149], [4.338, 1.147, 23.457], [2.588, 8.887, 21.695], [7.869, 10.188, 16.223], [6.088, 6.363, 21.5], [2.505, 6.229, 19.416], [4.338, 2.522, 21.986], [9.588, 3.632, 21.697], [6.088, 5.106, 23.082], [7.835, 3.956, 23.512], [4.336, 7.773, 21.984], [8.454, 4.034, 16.641], [7.837, 9.205, 23.509], [4.146, 8.436, 17.128], [2.918, 4.686, 18.139], [0.839, 3.954, 23.512], [8.19, 10.485, 18.866], [6.089, 10.355, 23.086], [9.589, 8.884, 21.694], [0.835, 6.395, 23.462], [9.508, 1.278, 19.308], [4.3, 7.332, 19.835], [9.591, 6.356, 21.501], [2.528, 1.022, 19.414], [2.582, 6.361, 21.503], [4.338, 3.956, 23.512], [2.52, 7.468, 17.839], [1.007, 8.888, 18.206], [0.837, 7.767, 21.987], [3.926, 10.387, 15.845], [4.619, 4.658, 16.874], [2.618, 2.009, 17.603], [0.838, 9.203, 23.513], [7.837, 6.398, 23.453], [4.226, 2.202, 19.859], [2.587, 5.105, 23.085], [7.836, 2.519, 21.987], [10.555, 4.803, 16.782], [8.77, 5.709, 15.431], [0.838, 2.519, 21.986], [6.088, 3.639, 21.691], [5.631, 5.03, 15.037], [0.711, 5.079, 19.396], [0.978, 2.416, 19.752], [6.09, 1.113, 21.505], [9.588, 5.104, 23.086], [0.836, 1.144, 23.457], [10.054, 7.411, 17.777], [0.916, 7.614, 19.882], [3.001, 5.028, 15.472], [9.68, 2.601, 17.72], [10.517, 9.937, 16.836], [8.559, 6.97, 14.19], [5.012, 0.344, 12.281], [10.194, 6.543, 16.224], [7.684, 3.096, 15.013], [3.959, 1.377, 13.417], [4.14, 1.364, 16.854], [6.549, 9.646, 14.564], [1.238, 7.122, 15.656], [6.909, 10.262, 17.743], [6.466, 3.596, 17.323], [8.154, 5.32, 18.328], [2.693, 3.482, 13.691], [5.899, 8.84, 17.907], [5.377, 6.656, 14.286]]}, "run_times": ["melt and quench of 2 cells with the learned potential PET-MAD, 64 runs (162 atoms): 2,179 to 6,500 s each on 4 vCPUs (AMD EPYC, Intel Xeon).", "r²SCAN relaxation, 127 runs (162 atoms): 92 to 948 s each on 16 vCPUs (AMD EPYC, Intel Xeon).", "HSE06 single point, 4 runs (162 atoms): 328 to 1,134 s each on 16 vCPUs (AMD EPYC, Intel Xeon)."]}